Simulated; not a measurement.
{"formula": "Cs2EuF6", "space_group": "P-3m1", "property": "effective masses", "method": {"name": "r²SCAN without spin–orbit coupling or phonons, as the bare bands' conductivity masses, averaged over each edge's carriers at 300 K", "program": "The DFT code and BoltzTraP2 26.3.1"}, "notes": ["A carrier's mass is the harmonic mean over directions.", "The distance to the next band is the least at one k-point, among the states within 0.1 eV of the edge.", "The masses are averaged over magnetic domains.", "A density-of-states mass is that of one band with both spins which would hold as many carriers.", "Spin–orbit coupling on its heavy atoms can change the masses markedly.", "The moments are held in their order, which a real crystal may have lost at 300 K. Another order, even of nearly the same energy, can halve or double a heavy mass.", "Values are capped at 50 mₑ. A heavier mass is only rough, and the interpolation's noise can make it far too light.", "The remaining notes are on the crystal's structure and ground state.", "r²SCAN puts Eu's filled 4f levels too high, which narrows the gap of a compound of divalent Eu or closes it, and its volume can be 5% too small. It also binds trivalent Eu too weakly, by about 0.6 eV for each Eu atom beyond its usual error, in our test against measurement.", "Beside the open 4f shell of trivalent Ce, Eu or Yb, the gap in r²SCAN usually opens at the 4f levels, and was 4 to 8 times too narrow in our tests on five oxides.", "r²SCAN can choose the wrong magnetic order, or give one to a crystal that really has none."], "caution": "Some of these results are doubtful; see the notes after them.", "values": {"electron_mass_mₑ": 37, "electron_masses_by_direction_mₑ": {"in the ab plane": 32, "along c": "over 50"}, "electron_density_of_states_mass_mₑ": 8.9, "effective_density_of_conduction_states_at_300_K_per_cm3": 6.7e+20, "conduction_bottom_at": "M", "distance_to_the_next_conduction_band_of_its_spin_eV": 0.1, "distance_to_the_conduction_bottom_of_the_other_spin_eV": 3.67, "hole_mass_mₑ": 19, "hole_masses_by_direction_mₑ": {"in the ab plane": 14, "along c": "over 50"}, "hole_density_of_states_mass_mₑ": 13, "effective_density_of_valence_states_at_300_K_per_cm3": 1.1e+21, "valence_top_at": "Γ", "distance_to_the_next_valence_band_of_its_spin_eV": 0.31, "distance_to_the_valence_top_of_the_other_spin_eV": 0.61}, "structure": {"cell": {"a": 6.56, "c": 4.902}, "sites": [["Cs", "2d", "1/3", "2/3", 0.2938], ["Eu", "1a", 0, 0, 0], ["F", "6i", 0.1602, 0.8398, 0.7727]], "relaxed_in": "r²SCAN", "starting_structure": "a calculated one from the Alexandria database"}, "ground_state": {"method": "r²SCAN", "program": "dft", "energy_above_hull_meV_per_atom": 0, "magnetic_order": "ferromagnetic", "kind_of_order_is_decided_in_this_method": false}, "notes_on_the_results": {"notes": ["Electrons, whose edge lies at M: 31.8 mₑ in the ab plane and 54 along c, with a harmonic mean of 36.9. Their density-of-states mass, that of one band with both spins which would hold as many carriers as all their valleys do, is 8.94 mₑ. At the edge's own wavevector, the next band of its spin lies 0.21 eV higher. Among the states within 0.1 eV of the edge, that vertical distance falls to about 0.10 eV. The other spin's edge lies about 3.67 eV higher.", "Holes, whose edge lies at Γ: 13.6 mₑ in the ab plane and 87 along c, with a harmonic mean of 18.9. Their density-of-states mass, that of one band with both spins which would hold as many carriers as all their valleys do, is 12.6 mₑ. At the edge's own wavevector, the next band of its spin lies 0.50 eV lower. Among the states within 0.1 eV of the edge, that vertical distance falls to about 0.31 eV. The other spin's edge lies about 0.61 eV lower.", "HSE06 puts the valence top at A, so the holes' masses may differ from these.", "The gap of these bands, 0.64 eV, is well under HSE06's, 2.03, so their edges may be other states than the real ones, or have other shapes.", "The remaining notes are on the crystal's structure and ground state.", "Learned potentials relaxed some other structures of this formula and put them higher, and DFT didn't calculate them, so one may still be lower.", "Its Eu has a moment of about 6 μB, which marks it as trivalent, or nearly so. The real trivalent ion has no moment in its ground state, since its orbital moment, which is left out here, cancels its spin. r²SCAN also puts its one empty majority-spin 4f level at or just above the Fermi level, which closes any real gap or makes it far too narrow.", "The magnetic order is undecided, since the lowest states are too close to rank with confidence.", "A distortion to a lower symmetry strains the crystal by up to 1.1% and shifts atoms by up to 0.06 Å, which is averaged out in the structure that is given."], "on_the_method": {"known_error": "We have no test on magnets or on bands as narrow as its electrons' and holes', whose masses depend strongly on the functional, and whose real carriers often hop as small polarons."}}, "run_times": {"this_property": ["r²SCAN single point with band energies, 4 runs (9 atoms, 192 k-points, spin-polarised): from 6 s (bands at 86 k-points) to 48 s (bands at 219 k-points) on 16 vCPUs, summing to 1.8 min.", "BoltzTraP2, band interpolation and Boltzmann transport (9 atoms, 5 bands, 265 irreducible k-points): 5 s on 4 vCPUs (AMD EPYC).", "Together these used 29 vCPU-minutes."]}}